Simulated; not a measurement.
{"formula": "Hf5ZrIn6", "space_group": "Cmmm", "property": "plasma frequency and Fermi velocity", "method": {"name": "r²SCAN", "program": "The DFT code and BoltzTraP2 26.3.1", "known_error": "In our tests on 28 metals, its plasma frequencies missed the measured ones by 13% in the median and were mostly too high, most of all in the magnets Fe and FeSn, at 1.7 and 2.6 times the measured."}, "notes": ["BoltzTraP2 interpolated the bands from 898 irreducible k-points. The sums over the Fermi surface are at 300 K, without spin–orbit coupling. The plasma frequency is Drude's, unscreened. All electrons are taken to have one mean free path λ, which isn't calculated. Correlations that make electrons heavier are left out."], "structure": {"cell": {"a": 4.394, "b": 13.188, "c": 8.88}, "sites": [["Hf", "2a", 0, 0, 0], ["Hf", "4i", 0, 0.3333, 0], ["Hf", "4j", 0, 0.3321, 0.5], ["Zr", "2d", 0, 0, 0.5], ["In", "4l", 0, 0.5, 0.2493], ["In", "8n", 0, 0.1669, 0.2492]], "relaxed_in": "r²SCAN", "starting_structure": "a calculated one from the Alexandria database"}, "values": {"plasma_frequency_eV": 4.9, "rms_fermi_velocity_1e5_m_per_s": 6.05, "resistivity_times_mean_free_path_1e-16_ohm_m2": 12.9, "lowest_plasma_frequency_eV": 4.02, "highest_plasma_frequency_eV": 5.36, "resistivity_times_mean_free_path_along_best_axis_1e-16_ohm_m2": 11.0, "resistivity_times_mean_free_path_along_worst_axis_1e-16_ohm_m2": 17.8}, "ground_state": {"method": "r²SCAN", "program": "dft", "energy_above_hull_meV_per_atom": 0, "magnetic_order": "none"}, "notes_on_the_results": {"notes": ["The plasma frequency is 5.36 eV along a, 5.20 along b and 4.02 along c, with a root mean square of 4.90. On their own k-mesh, these sums have 0.54 states per eV and atom at the Fermi level.", "The resistivity times λ is 11.0 × 10⁻¹⁶ Ω m² along a, 11.6 along b and 17.8 along c, with a harmonic mean of 12.9."]}, "run_times": {"this_property": ["r²SCAN single point with band energies, 7 runs (12 atoms, 162 k-points): from 16 s (bands at 66 k-points) to 61 s (bands at 898 k-points) on 16 vCPUs, summing to 3.9 min.", "BoltzTraP2, band interpolation and Boltzmann transport, 4 runs (12 atoms, 9 bands): from 5 s (66 irreducible k-points) to 8 s (898 irreducible k-points) on 4 vCPUs (AMD EPYC), summing to 24 s.", "Together these used 63 vCPU-minutes."]}}